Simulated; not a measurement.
{"formula": "Hf2TiNi9", "space_group": "P4/mmm", "property": "orbital make-up of the electronic states", "method": {"name": "r²SCAN, with Löwdin's projections of the states", "program": "our DFT code", "known_error": "In our tests on 61 crystals, our DFT code and VASP agreed within 0.05 eV on a centre and 1 point on a share nine times in ten, but another choice of orbitals often changes a share by 10 to 60% of itself, and typically moves a centre by 0.1 eV, or by 0.3 for an early metal's d and 0.7 for a metal's p."}, "notes": ["Our DFT code projects the states on free atoms' orbitals, made orthogonal by Löwdin's method, and our own script averages over energy, so counts and shares are approximate.", "A shell's centre is the mean energy of the middle 80% of its filled states, over all its element's atoms, and its marks are the means around their 10% and 90% points. Its count includes its share of the bonds, so a formally empty shell has one too.", "Energies are from the Fermi level, and states are counted down to −12 eV, or −17 for Hf 5d and Ti 3d. A shell may have gaps between its marks, so its centre is a mean and needn't be a level. Weight in a distant band can pull a mark far out, and the centre too.", "Densities of states are of both spins, and are converged to about 5%, except beside narrow peaks and in dips. Those at the Fermi level are averaged over about 0.1 eV, so beside a steep edge they take in its tail.", "These states are calculated without spin–orbit coupling, which would split Hf 5d."], "caution": "Some of these results are doubtful; see the notes after them.", "values": {"filled_shells": {"Hf 5d": {"electrons_per_atom": 3.3, "centre_eV": -4.01, "lower_mark_eV": -5.7, "upper_mark_eV": -1.9}, "Ti 3d": {"electrons_per_atom": 2.9, "centre_eV": -3.45, "lower_mark_eV": -5.2, "upper_mark_eV": -1.6}, "Ni 3d": {"electrons_per_atom": 8.8, "centre_eV": -2.81, "lower_mark_eV": -4.4, "upper_mark_eV": -1.5}}, "states_at_the_fermi_level_per_eV_per_atom": 0.16, "mean_states_per_eV_per_atom_in_ranges_from_the_fermi_level": {"−1.5 to 0 eV": 0.46, "−0.3 to 0 eV": 0.076, "0 to 0.3 eV": 0.78, "0 to 1.5 eV": 1.13}, "shares_at_the_fermi_level_percent": {"Ni 3d": 32, "Ti 3d": 19, "Hf 5d": 6, "the rest": 44}, "states_at_the_fermi_level_per_eV_per_atom_of_its_element": {"Hf 5d": 0.057, "Ti 3d": 0.36, "Ni 3d": 0.07}}, "structure": {"cell": {"a": 3.659, "c": 10.938}, "sites": [["Hf", "2g", 0, 0, 0.3294], ["Ti", "1a", 0, 0, 0], ["Ni", "1c", 0.5, 0.5, 0], ["Ni", "2e", 0, 0.5, 0.5], ["Ni", "2h", 0.5, 0.5, 0.3295], ["Ni", "4i", 0, 0.5, 0.1582]], "relaxed_in": "r²SCAN", "starting_structure": "a calculated one from the Alexandria database"}, "ground_state": {"method": "r²SCAN", "program": "our DFT code", "energy_above_hull_meV_per_atom": 33, "magnetic_order": "none"}, "notes_on_the_results": {"notes": ["Within 1.5 eV of the Fermi level the density of states, per eV and atom and averaged over about 0.1 eV, is highest (2.16) at +0.35 eV. It stays above half of that from +0.23 to +0.93 eV. Within 1.5 eV of the Fermi level it is lowest (0.035) at −0.35 eV.", "The rest of the states lies in shells that aren't named, such as most elements' outer s, or in no orbital, as between the atoms. At the Fermi level it is so large that the named shells are a poor description. Most metals' empty p shells aren't projected on, so their neighbours' counts and shares take in part of that weight."]}, "run_times": {"this_property": ["Our DFT code, r²SCAN single point with density of states (12 atoms, 400 k-points, 1,944-point k-mesh for the density of states): 48 s on 16 vCPUs (Intel Xeon)."]}}